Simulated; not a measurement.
{"formula": "LuNbO4", "space_group": "C2/c", "property": "point defect", "of": {"defect": "Lu on Nb's site"}, "method": {"name": "r²SCAN supercell at one k-point, searched from several starting structures in PBEsol, relaxed in VASP, given its energies by single points in our DFT code, corrected for its size, and set against HSE06's band edges", "program": "VASP 6.6.1 for the supercells' structures, with our DFT code for their energies, our DFT code for the band edges and the permittivity, and pydefect 0.10.1 for the correction", "known_error": "This sort of defect wasn't checked systematically, but donors' levels deeper than 0.1 eV were 0.4 eV from measured ones on average, and anion vacancies' 0.6 eV, and localised holes were up to 0.8 eV too deep; formation energies were 0.5 eV off for Schottky and Frenkel pairs, nearly all in halides, and a like calculation of neutral oxygen vacancies was 0.8 eV off. All those tests but the oxygen vacancies' had VASP's energies for the supercells, and not our DFT code's. The cells weren't relaxed again in our DFT code, which would usually change the energies only slightly. A capture's relaxation and emission peak are more sensitive to that."}, "notes": ["Charges from 0 to −2 were calculated, in a supercell of 60 atoms whose images lie 9.7 Å apart. There, at one mean-value k-point, away from Γ, VASP relaxed nine defect structures with PBEsol, and then, with r²SCAN, the best at each charge that the defect held. A relaxation stops, often at its first step in the second functional, once it is predicted to gain under 4 meV more in the first or 8 meV in the second, and that gain is counted. One that runs out of steps may have up to 50 meV left. The size correction (after Kumagai and Oba) uses a static permittivity of 14 to 30 by axis.", "This Lu has no valence electron left to give once the defect's charge is −2, so at 0 the further holes are on the host's atoms, some of which may have formed a new bond. Only the nearest neighbours are listed, so longer bonds may be left out. In such a compound of Nb, HSE06's gap may be too wide as well as too narrow, and the levels' depths err with it. The edges' error also passes into the formation energies of charged states, and of those with a shallow or localised carrier.", "The remaining notes are on the crystal's structure and ground state.", "In a wide-gap oxide of Ti, V, Nb, Ta, Mo or W, the gap in r²SCAN is typically 0 to 15% below the measured edge of absorption, by our tests."], "caution": "Some of these results are doubtful; see the notes after them.", "structure": {"cell": {"a": 7.014, "b": 10.833, "c": 5.054, "beta": 132.17}, "sites": [["Lu", "4e", 0, 0.1282, 0.25], ["Nb", "4e", 0, 0.6097, 0.25], ["O", "8f", 0.1651, 0.2881, 0.6631], ["O", "8f", 0.2499, 0.0324, 0.793]], "relaxed_in": "r²SCAN", "starting_structure": "a calculated one from the Materials Project"}, "values": {"host_band_gap_eV": 5.23, "stable_charges": null, "transition_levels": [{"charges": "0/-1", "above_valence_band_eV": null, "below_conduction_band_eV": null}, {"charges": "-1/-2", "above_valence_band_eV": null, "below_conduction_band_eV": null}], "formation_energy_with_fermi_level_at_valence_band_top_eV": {"0": null, "-1": 4.52, "-2": 5.9}, "formation_energy_with_fermi_level_in_mid_gap_eV": 0.67, "growth_for_these_energies": {"favours_the_defect": "most", "chemical_potentials_from_elements_at_0_K_eV": {"Lu": -8.0, "Nb": -8.15}, "in_equilibrium_with": ["O₂ gas at 1000 K and 1 bar", "solid Lu₂O₃ from the Materials Project"]}, "opposite_growth": {"chemical_potentials_from_elements_at_0_K_eV": {"Lu": -4.53, "Nb": -0.73}, "in_equilibrium_with": ["solid NbO₂ from the Materials Project"], "adds_to_formation_energy_eV": 3.95}, "unpaired_electrons": {"0": null, "-1": 1, "-2": 0}, "capture_of_a_carrier": {"charge_before": -1, "captures": "electron", "zero_phonon_line_eV": 3.85, "relaxation_energy_eV": 1.1, "mean_phonon_energy_meV": 46, "huang_rhys_factor": 24.0, "classical_barrier_to_nonradiative_capture_eV": 1.72, "emission_peak_if_radiative_eV": 2.75, "emission_width_at_300_K_eV": 0.63}}, "ground_state": {"method": "r²SCAN", "program": "our DFT code", "energy_above_hull_meV_per_atom": 0, "magnetic_order": "none"}, "notes_on_the_results": {"notes": ["Aligned by the mean electrostatic potential, HSE06's valence-band top lies 0.73 eV below r²SCAN's, and its conduction-band bottom 0.45 eV above r²SCAN's, whose gap is 4.04 eV with the supercell's settings. Unless it is said below, a deep level stays put while those edges move, so its depth changes by that edge's shift.", "The formation energies and levels are from single points in our DFT code with r²SCAN, at the same k-point, on the structures that VASP relaxed: the perfect cell's and the defect's at charges of 0, −1 and −2, and also as the trapped hole distorts it. The elements' energies are our DFT code's too, as the chemical potentials are. The structures, the spins, the orbitals that decide which states count and the relaxation that follows a capture are VASP's. So are r²SCAN's own gap and band edges above, and the energy by which the perfect crystal traps a carrier, which therefore compares only roughly with the energies here.", "The level (0/−1) isn't settled, since if the localised hole comes out too deep, it comes out too near the valence band. At the level (−1/−2) the hole is localised on a single O (one with 3 Lu and 1 Nb neighbours). Its energy is taken from the orbital that it empties, in the distorted cell with that orbital filled, since r²SCAN would spread it out, and moves with the valence-band top from r²SCAN to HSE06.", "At a charge of −2, it has 6 O at 2.09 to 2.50 Å, where Nb had 6 O at 1.86 to 2.45 Å. At a charge of 0, it has 6 O at 2.08 to 2.21 Å, where Nb had 4 O at 1.86 to 1.92 Å, and lies 0.3 Å off the site, and 2 O atoms have moved 1.0 Å off their sites. At a charge of −1 the defect has the localised hole. 66% of its orbital is on one O, with 8% on another O and 7% on one Lu nearby. The first O's 3 bonds to Lu, of 2.10 to 2.21 Å, lengthen by 0.05 Å, and its bond to Nb, of 2.45 Å, lengthens by 0.46 Å. The O moves 0.31 Å relative to those neighbours.", "At a charge of −1 the defect can capture an electron from the conduction-band bottom, which frees 3.85 eV. The atoms then move, by 4.0 amu^½ Å in mass-weighted distance, and give 1.10 eV to phonons, so the emission peaks at 2.75 eV. Of that relaxation, 0.39 eV is the correction for the cell's size, mostly for the ions' polarisation beyond it. The motion and its forces are only those within the cell. By the forces that set off that motion, the phonons' mean energy is 46 meV, and so the Huang–Rhys factor is 24. That makes the band 0.53 eV wide at half its height in the cold, and 0.63 eV at 300 K. The two states' parabolas cross 1.7 eV up, which is the classical barrier to capture without light. Any error in HSE06's gap passes into these energies. Stiff modes rule the phonons' mean energy, so the Huang–Rhys factor is a lower bound. The electron is taken from its band's edge, though by this method it first traps itself in this crystal, by 0.65 eV, which would lower the zero-phonon line by as much. In our tests in GaN, this method's emission peaks were 0.15 to 0.9 eV too low.", "No run was made at a positive charge, since the search stops where PBEsol shows no level of the defect's own for more holes, so such a state isn't ruled out.", "By this method a hole also traps itself in the perfect crystal, by 0.30 eV, so no more than the rest of its depth binds it to the defect.", "O₂ is taken as no richer than at 1000 K and 1 bar, and all else is at 0 K. With the Fermi level near enough to the conduction-band bottom its energy is below zero, so it would form until it had pushed the Fermi level back.", "With two or more holes, this defect may have a lower structure than the search found, since two O atoms can then bond, and not every pair was tried. So the values that this is likeliest to change aren't given, and the others are for the structures that were found."]}, "run_times": {"this_property": ["Our DFT code, r²SCAN single point, 6 runs: from 7 s (12 atoms, 75 k-points) to 1.7 min (60 atoms, 1 k-point, spin-polarised, charged cell) on 4 vCPUs, summing to 4.6 min.", "Our DFT code, HSE06 single point with band energies (12 atoms, 45 k-points, bands at 6 k-points): 54 s on 16 vCPUs (AMD EPYC).", "Our DFT code, r²SCAN single point with band energies, 2 runs (12 atoms, 128 k-points): 8 s (bands at 4 k-points) and 33 s (bands at 15 k-points) on 4 vCPUs.", "Our DFT code, r²SCAN DFPT Γ-point phonons, permittivity and Born charges with their ground state (12 atoms, 75 k-points, further k-points of its own for the field's response): 22 s on 16 vCPUs (AMD EPYC).", "pydefect, finite-size charge corrections, 17 runs: 2 to 6 s each on 4 vCPUs, summing to 40 s.", "Its runs, timed or not, include those on the perfect crystal, and any on an element, but not those behind its hull of competing phases."]}}